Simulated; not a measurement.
{"formula": "Cu3B7O13I", "space_group": "F-43c", "property": "effective masses", "method": {"name": "r²SCAN without spin–orbit coupling or phonons, as the bare bands' conductivity masses, averaged over each edge's carriers at 300 K", "program": "The DFT code and BoltzTraP2 26.3.1"}, "notes": ["The distance to the next band is the least at one k-point, among the states within 0.1 eV of the edge.", "The masses are averaged over magnetic domains.", "The moments are held in their order, which a real crystal may have lost at 300 K. Another order, even of nearly the same energy, can halve or double a heavy mass.", "The remaining notes are on the crystal's structure and ground state.", "r²SCAN binds monovalent Cu in halides too weakly against divalent Cu and the metal, by 0.3 to 0.5 eV for each Cu atom in our tests against measurement. So it makes the real CuCl, CuBr and CuI unstable, and halides with less Cu too stable.", "The ground state's band edges weren't searched for again with spin–orbit coupling, so its gap with that may be too wide. The ground state's two gaps alone don't show whether spin–orbit coupling has inverted the bands.", "With spin–orbit coupling a gap in r²SCAN is usually too narrow, unless the bands are inverted, so it needn't be nearer the real one than the gap without.", "r²SCAN can choose the wrong magnetic order, or give one to a crystal that really has none."], "caution": "Some of these results are doubtful; see the notes after them.", "values": {"electron_mass_mₑ": 42, "electron_density_of_states_mass_mₑ": 23, "effective_density_of_conduction_states_at_300_K_per_cm3": 2.8e+21, "conduction_bottom_at": "X", "distance_to_the_next_conduction_band_of_its_spin_eV": 0.0, "hole_mass_mₑ": 1.5, "hole_density_of_states_mass_mₑ": 5.1, "effective_density_of_valence_states_at_300_K_per_cm3": 2.9e+20, "valence_top_at": "Γ", "distance_to_the_next_valence_band_of_its_spin_eV": 0.0}, "structure": {"cell": {"a": 12.013}, "sites": [["Cu", "24c", 0, 0.25, 0.25], ["B", "24d", 0.25, 0, 0], ["B", "32e", 0.0807, 0.0807, 0.0807], ["O", "8a", 0, 0, 0], ["O", "96h", 0.0175, 0.0984, 0.18], ["I", "8b", 0.25, 0.25, 0.25]], "relaxed_in": "r²SCAN", "starting_structure": "a measured one from the Crystallography Open Database"}, "ground_state": {"method": "r²SCAN", "program": "dft", "energy_above_hull_meV_per_atom": 14, "magnetic_order": "antiferromagnetic"}, "notes_on_the_results": {"notes": ["Spin–orbit coupling, which is left out, takes much of r²SCAN's gap, so the real masses may be far from these, and even several times lighter.", "The gap of these bands, 0.39 eV, is well under HSE06's, 2.48, but HSE06 can overstate the gaps of such compounds, so either may be the nearer.", "The remaining notes are on the crystal's structure and ground state.", "Without a U, the gap in r²SCAN of a compound with moments on an open d shell can be several times too narrow."], "on_the_method": {"known_error": "We have no test on magnets or on bands as narrow as its electrons', whose masses depend strongly on the functional, and whose real carriers often hop as small polarons."}}, "run_times": {"this_property": ["r²SCAN single point with band energies, 6 runs (48 atoms, 5×5×5 k-mesh, spin-polarised): from 69 s (bands at 23 k-points) to 6.1 min (bands at 320 k-points) on 16 vCPUs (AMD EPYC), summing to 25 min.", "BoltzTraP2, band interpolation and Boltzmann transport (48 atoms, 12 bands, 697 irreducible k-points): 30 s on 4 vCPUs (AMD EPYC).", "Together these used 6.7 vCPU-hours."]}}